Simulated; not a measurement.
{"formula": "Tm5Ir3", "space_group": "P4/ncc", "property": "Bader charges", "method": {"name": "r²SCAN, with Bader's analysis of the density", "program": "our DFT code", "known_error": "In our tests on ten compounds of lanthanides with 4f in the core, our DFT code's charge on the lanthanide was 0.03 to 0.08 e higher than VASP's, and no other element's differed by more."}, "notes": ["Sites are numbered by element in the order of the structure's list, and are given only where an element's atoms differ by 0.05 e or more.", "A Bader charge is not an oxidation state: in a salt it's usually smaller, and in an alloy it also counts how the atoms share the space.", "Our own script averages the atoms' charges, and gives any maximum of the density on a bond between two like atoms of a non-metal or metalloid to those atoms.", "Electrons between the atoms, as in an electride, count as an atom's unless the density has a maximum there.", "The values leave out spin–orbit coupling.", "The remaining notes are on the crystal's structure and ground state.", "Tm is calculated as trivalent, with its 4f electrons held in the core, so their moment and levels are left out. Its PAW file is pslibrary's, regenerated with an added f projector that was set by agreement with VASP.", "The ground state's values with spin–orbit coupling are our DFT code's without it, plus the changes that VASP finds in r²SCAN, since our DFT code can't add it with our PAW files that hold 4f electrons in the core."], "caution": "The crystal's structure or ground state is in some doubt; see the notes after the results.", "values": {"mean_charges_e": {"Tm": 1.45, "Ir": -2.42}, "charges_of_unlike_sites_e": {"Tm1": 1.29, "Tm2": 1.5, "Ir1": -2.05, "Ir2": -2.61}, "mean_basin_volumes_Å3": {"Tm": 16.4, "Ir": 31.9}}, "structure": {"origin_choice": 2, "cell": {"a": 10.653, "c": 6.265}, "sites": [["Tm", "4b", 0.75, 0.25, 0], ["Tm", "16g", 0.0416, 0.162, 0.1177], ["Ir", "4c", 0.25, 0.25, 0.3704], ["Ir", "8f", 0.0967, 0.9033, 0.25]], "relaxed_in": "r²SCAN", "starting_structure": "a calculated one from the Materials Project"}, "ground_state": {"method": "r²SCAN", "program": "our DFT code", "energy_above_hull_meV_per_atom": 0, "magnetic_order_without_4f_moments": "none"}, "notes_on_the_results": {"notes": ["The remaining notes are on the crystal's structure and ground state.", "Learned potentials relaxed some other structures of this formula and put them higher, and DFT didn't calculate them, so one may still be lower."]}, "run_times": {"this_property": ["Our DFT code, r²SCAN single point with Bader charges (32 atoms, 128 k-points): 43 s on 16 vCPUs (AMD EPYC)."]}}